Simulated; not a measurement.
{"fragment": "SiI4", "formula": "SiI4", "face": "Mo₅Si₃(110)", "about": "Part of a network of reactions for the thermal atomic layer deposition of Mo5Si3 on itself. The slab was cut from the crystal at rev-vdW-DF2's lattice (a = 9.661, c = 4.905 Å), and is 6.8 Å thick, with its lowest 39% of atoms held and Si outermost. In rev-vdW-DF2 it had the lowest surface energy of 18 endings of 3 low-index faces that aren't polar, each in its smallest cell, at chemical potentials midway between those of the film's equilibria with its two neighbouring solids. In rev-vdW-DF2's tests of this slab with Cl, CO and an adatom, a finer k-mesh than the energies' moved an energy of adsorption by up to 0.01 eV (0.7%), a wider cell (where the site was the same) by 0.010 eV (0.5%), and more held layers by 0.11 eV (5.8%), where the percentages are of those energies' mean size.", "method": "Plane-wave PAW DFT. rev-vdW-DF2 made the structures and vibrations, from starts that learned potentials proposed, and r²SCAN+rVV10, optB88-vdW and RPBE are single points on those structures. optB88-vdW is close kin to rev-vdW-DF2, so their agreement shows little, and RPBE has no dispersion, so it binds large fragments too weakly. A star marks what is adsorbed. Each fragment is alone in its cell on a clean face, where a film that grows is crowded and rough. Energies are electronic, with no zero-point energy unless they say so. The slab is Mo30Si24, with its lowest 21 atoms held, in a cell of 1.01 nm² by 25 Å, with a dipole correction. Its k-mesh is 2×2 shifted for structures and 3×3 for energies, which are extrapolated from a Gaussian smearing of 0.2 eV. Each energy had a search for lower electronic states. rev-vdW-DF2's also tested for a magnet, and the other methods have spin only where it found one. Free molecules and solids were relaxed in rev-vdW-DF2 too, in cells and meshes of their own, and each method has one cutoff for them and the slab. Atoms count as bonded within 1.22 times the sum of their covalent radii plus 0.1 Å, and hollows of different stacking aren't told apart. Wavenumbers are with the slab held still, so by the reduced mass the stretch of a bond to one of its atoms is too low, by up to about half where that atom is much the lighter.", "search": "The learned potential PET-MAD relaxed 112 starts, which were made by bringing the free molecule down onto the face, and as that could put its centre on the slab, 72 more that were docked. It then tried 96 changes to the lowest. Another learned potential relaxed 144 more starts. DFT relaxed 2 of the proposed structures.", "known_errors": ["Against 9 binding energies of H, O and small molecules on Ru, Rh and Ir, derived from measurements, the mean absolute error was 0.33 eV (29% of the mean size) in rev-vdW-DF2, 0.49 (43%) in r²SCAN+rVV10, 0.33 (29%) in optB88-vdW and 0.29 (25%) in RPBE. In rev-vdW-DF2, all of them were too strong. RPBE's error is mostly that of NH₃ and two alkanes, which it binds too weakly or not at all. In rev-vdW-DF2, 7 differences between them of over 0.2 eV (0.61 on average) were 25% off, and 100% had the right sign. So rev-vdW-DF2 missed our pass mark (0.2 eV and 25%, with differences under 50% off and 85% right in sign). Trends between faces are barely tested. No measured case had a halogen, a precursor or a large ligand, or was on Mo or a compound.", "A random 75 early fragments were searched again, about three times as hard and from another seed. In rev-vdW-DF2 that found a state over 0.1 eV lower (3% of a mean formation energy) in 6 of them, by at most 0.8 eV. The larger ones among them had had about 50 to 65 starts on PET-MAD, where later ones have 112."], "first_starts_that_became_something_else_on_PET-MAD": {"SiI3* + I*": 30, "SiI2* + 2 I*": 1}, "adsorption_energy_eV": {"reaction": "SiI4(g) → SiI4*", "rev-vdW-DF2": -2.72, "r²SCAN+rVV10": -2.64, "optB88-vdW": -2.67, "RPBE": -0.74, "range": "1.98 eV, 90% of their mean size (0.08 eV without RPBE)", "signs": "agree"}, "formation_energy_eV": {"reaction": "4 HI(g) + SiH4(g) → SiI4* + 4 H2(g)", "rev-vdW-DF2": -5.38, "r²SCAN+rVV10": -5.4, "optB88-vdW": -5.41, "RPBE": -3.06, "range": "2.35 eV, 49% of their mean size (0.03 eV without RPBE)", "signs": "agree"}, "desorption": {"about": "Whole, by detailed balance with an ideal gas, assuming that every collision sticks with no barrier, on 15 sites a nm². It may react sooner. The adsorbate's atoms vibrate harmonically on a rigid slab, with imaginary modes and those under 50 cm⁻¹ raised to that, which understates the entropy of what is loosely bound.", "°C": [200, 300, 400], "rev-vdW-DF2_zero_point_change_on_adsorbing_eV": 0.0, "free_energy_of_adsorption_at_10_Pa_eV": {"rev-vdW-DF2": [-1.35, -1.08, -0.81], "r²SCAN+rVV10": [-1.28, -1.01, -0.74], "optB88-vdW": [-1.31, -1.04, -0.77], "RPBE": [0.63, 0.9, 1.17]}, "log10_rate_constant_per_s": {"rev-vdW-DF2": [-10.9, -6.0, -2.6], "r²SCAN+rVV10": [-10.1, -5.3, -2.1], "optB88-vdW": [-10.4, -5.6, -2.3], "RPBE": [10.2, 11.4, 12.2], "range": [21.1, 17.4, 14.8], "range_without_RPBE": [0.8, 0.7, 0.5]}}, "in_rev-vdW-DF2": {"bonded": "Si to 1 Si; I to 2 Mo (×2)", "bonds_to_the_slab_Å": {"Si2–Si(s)": [2.6], "I3–Mo(s)": [2.81, 2.81], "I4–Mo(s)": [2.81, 2.81]}, "own_bonds_Å": {"I1–Si2": 2.58, "Si2–I3": 2.8, "Si2–I4": 2.8, "Si2–I5": 2.58}, "bader_charge_e": -0.56, "bader_charges_e": {"I1": -0.38, "Si2": 0.77, "I3": -0.28, "I4": -0.28, "I5": -0.39}, "work_function_eV": {"clean": 4.92, "with_it": 4.78}, "d_band_centre_of_the_bonded_atoms_when_clean_eV": -0.32, "largest_move_of_a_slab_atom_Å": 0.15, "wavenumbers_cm-1": "24 36 42 44 57 75 86 92 92 96 125 125 195 290 297", "poses_and_their_eV_above_it_on_the_structures_mesh": [["Si to 1 Si; I to 2 Mo (×2)", 0.0], ["I to 2 Mo (×2); Si to 1 Si", 0.0]], "structure_Å": "I1 0.00 0.00 3.21; Si2 1.44 1.55 1.74; I3 3.48 -0.35 1.51; I4 -0.61 3.45 1.51; I5 2.87 3.09 3.22; Si(s) 1.44 1.55 -0.85; Mo(s) 4.17 0.85 -0.93; Mo(s) 2.33 -1.13 -0.93; Mo(s) 0.54 4.23 -0.93; Mo(s) -1.30 2.24 -0.93"}, "run_times": ["a search for a fragment's poses with the learned potential PET-MAD (59 atoms): 1,474 s on 16 vCPUs (Intel Xeon).", "relaxations with a learned potential, and not DFT (59 atoms): 16 s on one shared H100.", "rev-vdW-DF2 relaxation of a slab, 3 runs (54 to 59 atoms): 20 to 115 s each on 16 vCPUs (AMD EPYC).", "rev-vdW-DF2 single point on a slab, with a search for lower electronic states, 3 runs (54 to 59 atoms): 17 to 770 s each on 16 vCPUs (AMD EPYC, Intel Xeon).", "r²SCAN+rVV10 single point on a slab, with a search for lower electronic states, 2 runs (54 to 59 atoms): 51 to 79 s each on 16 vCPUs (AMD EPYC).", "optB88-vdW single point on a slab, with a search for lower electronic states, 2 runs (54 to 59 atoms): 29 to 41 s each on 16 vCPUs (AMD EPYC, Intel Xeon).", "RPBE single point on a slab, with a search for lower electronic states, 2 runs (54 to 59 atoms): 33 to 41 s each on 16 vCPUs (AMD EPYC, Intel Xeon).", "rev-vdW-DF2 force constants of an adsorbate by finite differences in the DFT code (59 atoms): 616 s on 16 vCPUs (Intel Xeon)."]}